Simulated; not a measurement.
{"formula": "MnNi2Zn", "space_group": "Fm-3m", "property": "optical response and colour of a metal", "method": {"name": "r²SCAN", "program": "dft", "known_error": "In our tests on 21 metals, its reflectance near 633 nm missed the measured one by 4 percentage points in the median, but by 19 to 28 in copper, TiN and AuAl₂, and in an earlier test by 38 in VN."}, "notes": ["The spectrum is that of independent particles, without local fields or spin–orbit coupling. The free electrons' damping isn't calculated, but taken as 0.1 eV. The transitions between bands are smeared by 0.1 eV, and their lifetimes, which would smooth peaks and dips, are left out.", "A reflectance is a flat surface's at normal incidence, and the colour is that of its mirror reflection in daylight. They and ε are means over polarisations. The film is free-standing and has that mean ε, and the sunlight is AM1.5G. The sphere is far smaller than the wavelength, and a value for a range is a mean over photon energy. The dip is the lowest clear local minimum from 390 to 750 nm, and its place is only rough.", "These are the figures of the magnetic order that is given, and can change much with that order. The plasma energy and colour can be far off if the moments are false.", "The lowest plasmon is taken as the first energy at which ε₁ rises through zero with an ε₂ under 2, or under 5 if that zero is sharp. The strongest peak of energy loss can lie far higher. Over 8 eV ε₁ often grazes zero, so the plasmon can be many eV wide, and another zero could have counted. Its energy hasn't been tested against measurement.", "The remaining notes are on the crystal's structure and ground state.", "r²SCAN can give a metal moments that are too large, or that the real one lacks, and can choose the wrong order."], "caution": "The crystal's structure or ground state is in some doubt; see the notes after the results.", "values": {"unscreened_plasma_energy_of_free_electrons_eV": 6.45, "lowest_plasmon_eV": 14.72, "interband_onset_eV": null, "reflectance_percent": {"450 nm": 43, "550 nm": 52, "633 nm": 54, "650 nm": 56}, "permittivity_at_633_nm": {"ε1": -3.8, "ε2": 15}, "dip_in_reflectance": {"wavelength_nm": 420, "reflectance_percent": 38}, "interband_ε2": {"0.5 eV": 24, "0.75 eV": 16, "1 eV": 17, "1.25 eV": 17, "1.5 eV": 16, "2 eV": 14, "3 eV": 10, "5 eV": 5.9}, "plasmonic_quality_−ε1/ε2_at_633_nm": 0.26, "colour_CIELAB": {"L*": 77, "a*": -2, "b*": 9, "C*": 9}, "sunlight_absorbed_by_an_opaque_piece_percent": 38, "daylight_through_a_10_nm_film_percent": 31, "absorption_of_a_small_sphere_in_water_um2_per_um3": {"400 to 700 nm": 20, "700 to 1350 nm": 6.7}, "mean_interband_ε2_from_800_to_2500_nm": 17}, "structure": {"cell": {"a": 5.751}, "sites": [["Mn", "4a", 0, 0, 0], ["Ni", "8c", 0.25, 0.25, 0.25], ["Zn", "4b", 0.5, 0.5, 0.5]], "relaxed_in": "r²SCAN", "starting_structure": "a calculated one from the Open Quantum Materials Database"}, "ground_state": {"method": "r²SCAN", "program": "dft", "energy_above_hull_meV_per_atom": 0, "magnetic_order": "ferromagnetic"}, "notes_on_the_results": {"notes": ["The mean ε₁ first rises through zero at 2.80 eV, but with an ε₂ of 9.2 that is too damped to count as a plasmon. The lowest zero that is sharp, or has little loss, is the plasmon at 14.72 eV.", "Up to 8 eV, the mean ε₂ of the transitions between bands has a local peak of 18 at 3.6 eV. It is already over 1 at 0.3 eV, the lowest energy that is looked at, so no onset is given. A clear window, in which it stays under 1 just above the plasmon, is looked for only where the plasmon lies under 5 eV.", "Between 0.5 and 5 eV, a small sphere of it in water absorbs with its most prominent peak at 2.76 eV, where its cross-section for each volume is 29 μm² per μm³ and ε is −0.55 + 9.4i. By 5 eV that cross-section has risen further, to 86. The sphere's plasmon needs ε₁ near −3.5 and a small ε₂.", "The remaining notes are on the crystal's structure and ground state.", "The crystal's relaxation moved far from the starting structure.", "The crystal's relaxation began in space group I4/mmm with 4 atoms in the primitive cell, and ended within 0.03 Å of the higher symmetry of space group Fm-3m."]}, "run_times": {"this_property": ["r²SCAN single point with independent-particle optics (4 atoms, 16×16×16 k-mesh, 68 bands, k·p interpolation between the k-points, spin-polarised): 74 s on 4 vCPUs (Intel Xeon)."]}}